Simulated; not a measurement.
{"formula": "La3ScS6", "space_group": "P2_1/m", "property": "electric field gradients and quadrupole couplings", "method": {"name": "r²SCAN+rVV10", "program": "dft", "known_error": "In our tests on 74 crystals, 83 quadrupole couplings of various elements lay typically 10% from the measured ones, and within 25% four times in five, though small ones can be far off."}, "notes": ["The gradients are for atoms at rest. Vzz is the tensor's principal value of largest size. A coupling is the size of eQVzz/h, for the isotope's tabulated quadrupole moment Q (Stone, IAEA, INDC(NDS)-0833, 2021). A site's number counts its element's sites in the structure's order.", "The remaining notes are on the crystal's structure and ground state.", "The gap in r²SCAN+rVV10 is typically 20 to 30% too narrow, by our tests."], "caution": "Some of these results are doubtful; see the notes after them.", "values": {"sites": {"La1": {"Vzz_1e21_V_per_m2": -10.3, "asymmetry": 0.38, "isotope": "139La", "quadrupole_coupling_size_MHz": 51.4, "highest_NQR_line_MHz": 10.9}, "La2": {"Vzz_1e21_V_per_m2": 4.72, "asymmetry": 0.7, "isotope": "139La", "quadrupole_coupling_size_MHz": 23.5, "highest_NQR_line_MHz": 4.78}, "La3": {"Vzz_1e21_V_per_m2": -6.3, "asymmetry": 0.26, "isotope": "139La", "quadrupole_coupling_size_MHz": 31.4, "highest_NQR_line_MHz": 6.68}, "Sc": {"Vzz_1e21_V_per_m2": -2.54, "asymmetry": 0.99, "isotope": "45Sc", "quadrupole_coupling_size_MHz": 13.5, "highest_NQR_line_MHz": 2.59}, "S1": {"Vzz_1e21_V_per_m2": -1.53, "asymmetry": 0.05, "isotope": "33S", "quadrupole_coupling_size_MHz": 2.57, "highest_NQR_line_MHz": 1.29}, "S2": {"Vzz_1e21_V_per_m2": -1.94, "asymmetry": 0.63, "isotope": "33S", "quadrupole_coupling_size_MHz": 3.26, "highest_NQR_line_MHz": 1.73}, "S3": {"Vzz_1e21_V_per_m2": -1.84, "asymmetry": 0.26, "isotope": "33S", "quadrupole_coupling_size_MHz": 3.09, "highest_NQR_line_MHz": 1.56}, "S4": {"Vzz_1e21_V_per_m2": -3.77, "asymmetry": 0.4, "isotope": "33S", "quadrupole_coupling_size_MHz": 6.32, "highest_NQR_line_MHz": 3.24}, "S5": {"Vzz_1e21_V_per_m2": -1.43, "asymmetry": 0.68, "isotope": "33S", "quadrupole_coupling_size_MHz": 2.39, "highest_NQR_line_MHz": 1.28}, "S6": {"Vzz_1e21_V_per_m2": -2.42, "asymmetry": 0.1, "isotope": "33S", "quadrupole_coupling_size_MHz": 4.06, "highest_NQR_line_MHz": 2.03}}}, "structure": {"cell": {"a": 10.96, "b": 4.061, "c": 11.634, "beta": 107.09}, "sites": [["La", "2e", 0.033, 0.25, 0.167], ["La", "2e", 0.4398, 0.25, 0.2925], ["La", "2e", 0.8076, 0.25, 0.4833], ["Sc", "2e", 0.3506, 0.25, 0.9205], ["S", "2e", 0.026, 0.25, 0.3974], ["S", "2e", 0.1322, 0.25, 0.9625], ["S", "2e", 0.3957, 0.25, 0.5518], ["S", "2e", 0.5782, 0.25, 0.9121], ["S", "2e", 0.6946, 0.25, 0.2208], ["S", "2e", 0.7673, 0.25, 0.7278]], "relaxed_in": "r²SCAN+rVV10", "starting_structure": "a guess, made by putting other elements into another crystal's structure, and relaxing or resizing it with learned potentials"}, "ground_state": {"method": "r²SCAN+rVV10", "program": "dft", "energy_above_hull_meV_per_atom": 57, "magnetic_order": "none"}, "notes_on_the_results": {"notes": ["Where the asymmetry is near 1, Vzz's sign and axis say little.", "The remaining notes are on the crystal's structure and ground state.", "The crystal lies 57 meV per atom above another structure of this formula, one built by analogy with a form of Gd₃ScS₆, in space group Pnnm."]}, "run_times": {"this_property": ["r²SCAN+rVV10 single point with electric field gradients (20 atoms, 84 k-points): 16 s on 16 vCPUs (AMD EPYC)."]}}